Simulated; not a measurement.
{"formula": "Ca2AuZn", "space_group": "Amm2", "property": "surface energy and work function", "of": {"face": "(1 0 0)", "terminations": ["CaZn, with CaAu at 2.21 Å beneath it as cut", "CaAu, with CaZn at 2.21 Å beneath it as cut"]}, "method": {"name": "r²SCAN on a slab", "program": "dft", "known_error": "In our r²SCAN tests, work functions were 0.2 eV too low on average and up to 0.7 (37 faces of 16 crystals), and five elements' mean surface energies within 21% of measurement; compounds' are untested."}, "notes": ["The surface stress is rough: in our test on one face of a metal, it went from 0.8 to 1.9 N/m with the mesh and the thickness.", "The cut breaks 8.6 Ca–Au (3.16 Å), 8.6 Ca–Ca (3.85 Å), 8.6 Ca–Zn (3.17 Å) and 4.3 Au–Zn (2.66 Å) bonds per nm², for the two new faces together.", "The slab's two sides differ, so its energy and stress are their means, and any pair of numbers is in the order of the terminations.", "The slab is bare and stoichiometric. A learned potential (PET-OMat) chose its cut and starting positions, from which r²SCAN relaxed it, with its middle held. A reconstruction may have been missed, and no other thickness was tried.", "The values leave out spin–orbit coupling."], "values": {"mean_surface_energy_J_per_m2": 0.78, "work_function_eV": [3.01, 2.96], "mean_tensile_surface_stress_averaged_over_directions_N_per_m": 0.5, "outer_atoms_move_out_from_slab_middle_A": [{"Ca": -0.1, "Zn": -0.1}, {"Ca": 0.03, "Au": -0.19}]}, "structure": {"cell": {"a": 4.409, "b": 4.196, "c": 11.094}, "sites": [["Ca", "2a", 0, 0, 0], ["Ca", "2b", 0.5, 0, 0.2879], ["Au", "2a", 0, 0, 0.7123], ["Zn", "2b", 0.5, 0, 0.5788]], "relaxed_in": "r²SCAN", "starting_structure": "a calculated one from the Alexandria database", "slab": {"atoms": 16, "thickness_A": 17.6, "surface_cell": {"a": 4.2, "b": 5.93, "gamma": 110.7}}}, "ground_state": {"method": "r²SCAN", "program": "dft", "energy_above_hull_meV_per_atom": 21, "magnetic_order": "none"}, "run_times": {"this_property": ["The learned potential PET-OMat, first guess at the structure, which DFT may not use (4 atoms): 8 s on 4 vCPUs (AMD EPYC).", "The learned potential PET-OMat, screening and relaxations of candidate slabs, 3 runs (at most 112 atoms): from 21 s (1 face) to 86 s (12 faces) on 16 vCPUs, summing to 2.2 min.", "r²SCAN relaxation in a fixed cell, 4 runs (cell with vacuum, 4 steps): from 24 s (12 atoms, 81 k-points) to 82 s (32 atoms, 36 k-points) on 16 vCPUs, summing to 2.9 min.", "r²SCAN single point, 5 runs: from 19 s (12 atoms, 169 k-points, cell with vacuum) to 84 s (32 atoms, 65 k-points, cell with vacuum) on 16 vCPUs, summing to 3.7 min.", "r²SCAN single point, 3 runs (4 atoms): from 23 s (2,535 k-points) to 35 s (2,210 k-points) on 4 vCPUs (AMD EPYC), summing to 90 s.", "Together these used 2.5 vCPU-hours.", "These runs were for 4 cuts of its faces together."]}}